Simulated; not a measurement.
{"formula": "FeV3(PO4)6", "space_group": "R3", "property": "surface energy and band edges", "of": {"face": "(0 1 -1 2)", "terminations": ["2 O (out of 3 O), with O at 0.95 Å beneath it as cut", "O (out of 3 O), with O at 0.34 Å beneath it as cut"]}, "method": {"name": "r²SCAN+U (U = 2.5 eV on Fe and 1 eV on V) on a slab, with HSE06 for the band edges that are marked so", "program": "dft"}, "notes": ["The cut shares one plane's atoms unevenly between the two sides, and a face that ends in a whole plane can have very different values.", "The cut breaks 4.2 V–O (1.81 to 1.84 Å) and 1.4 Fe–O (1.98 Å) bonds per nm², for the two new faces together.", "The slab's two sides differ, so its energy and stress are their means, and any pair of numbers is in the order of the terminations.", "With a U, the d or f electrons at a face may have several states, and no other was sought.", "The slab is bare and stoichiometric. A learned potential (PET-OMat) chose its cut and starting positions, from which r²SCAN+U relaxed it, with its middle held.", "The remaining notes are on the crystal's structure and ground state.", "In our tests on oxides, the gap in r²SCAN with a U missed measured ones by 0.5 eV on average, and was about as often too wide as too narrow.", "r²SCAN+U can choose the wrong magnetic order, or give one to a crystal that really has none."], "caution": "Some of these results are doubtful; see the notes after them.", "values": {"mean_surface_energy_J_per_m2": null, "ionisation_energy_eV": null, "electron_affinity_eV": null}, "structure": {"cell": {"a": 8.319, "c": 21.495}, "sites": [["Fe", "3a", 0, 0, 0.0007], ["V", "3a", 0, 0, 0.2222], ["V", "3a", 0, 0, 0.4995], ["V", "3a", 0, 0, 0.7186], ["P", "9b", 0.0499, 0.3868, 0.7762], ["P", "9b", 0.0594, 0.6726, 0.2771], ["O", "9b", -0.0186, 0.8115, 0.5503], ["O", "9b", 0.0638, 0.209, 0.7649], ["O", "9b", 0.07, 0.2199, 0.0554], ["O", "9b", 0.0043, 0.8246, 0.2707], ["O", "9b", 0.1419, 0.4927, 0.1194], ["O", "9b", 0.1828, 0.7419, 0.6169], ["O", "9b", 0.1561, 0.4745, 0.8365], ["O", "9b", 0.1937, 0.7334, 0.3327]], "relaxed_in": "r²SCAN+U (U = 2.5 eV on Fe and 1 eV on V)", "starting_structure": "a calculated one from the Materials Project", "slab": {"atoms": 102, "thickness_A": 18.0, "surface_cell": {"a": 8.32, "b": 8.63, "gamma": 90.0}}}, "ground_state": {"method": "r²SCAN+U", "program": "dft", "energy_above_hull_meV_per_atom": 38, "magnetic_order": "ferromagnetic", "kind_of_order_is_decided_in_this_method": false}, "notes_on_the_results": {"notes": ["The slab, or the cell that it's set against, may not have kept the crystal's state of spins and orbitals, since the slab has under a quarter of that cell's gap. So its figures are unreliable, and none is given as a value.", "The remaining notes are on the crystal's structure and ground state.", "The magnetic order is undecided, since the lowest states are too close to rank with confidence. The spins lie 8.3 Å or more apart and hardly couple, so they would be paramagnetic at all but the lowest temperatures.", "The gap depends on the order: in r²SCAN+U and on the same k-points, another state, with opposed spins and no net moment, has a gap that is 0.06 eV wider."], "on_the_method": {"known_error": "None applies, since it gives no value."}}, "run_times": {"this_property": ["The learned potential PET-OMat, first guess at the structure, which DFT may not use (34 atoms): 13 s on 4 vCPUs (AMD EPYC).", "The learned potential PET-OMat, screening and relaxations of candidate slabs, 7 runs: from 11 s (at most 96 atoms) to 15 min (at most 200 atoms, 11 faces) on 16 vCPUs, summing to 36 min.", "r²SCAN+U single point, 23 runs (spin-polarised): from 16 s (34 atoms, 36 k-points) to 46 min (102 atoms, 49 k-points, cell with vacuum) on 16 vCPUs, summing to 3.2 h.", "r²SCAN+U single point, 3 runs (170 atoms, 35 k-points, spin-polarised, cell with vacuum): 25 to 76 min each on 32 vCPUs (Intel Xeon), summing to 2.4 h.", "r²SCAN+U single point (34 atoms, 96 k-points, spin-polarised): 3.5 min on 4 vCPUs (AMD EPYC).", "r²SCAN+U relaxation in a fixed cell (68 atoms, 4 k-points, spin-polarised, cell with vacuum, 7 steps): 9 s on one H100 GPU.", "r²SCAN+U relaxation in a fixed cell, 6 runs (spin-polarised, cell with vacuum): from 5.7 min (102 atoms, 4 k-points, 9 steps) to 25 min (102 atoms, 20 k-points, 8 steps) on 16 vCPUs, summing to 63 min.", "r²SCAN+U relaxation in a fixed cell (170 atoms, 20 k-points, spin-polarised, cell with vacuum, 9 steps): 42 min on 32 vCPUs (Intel Xeon).", "r²SCAN+U single point with band energies, 2 runs (spin-polarised, cell with vacuum): 12 min (170 atoms, 12 k-points, bands at 17 k-points) and 37 min (102 atoms, 49 k-points, bands at 20 k-points) on 16 vCPUs.", "r²SCAN+U single point with band energies (34 atoms, 16 k-points, bands at 1 k-point, spin-polarised): 26 s on 4 vCPUs (Intel Xeon).", "r²SCAN+U single point with band energies (170 atoms, 35 k-points, bands at 17 k-points, spin-polarised, cell with vacuum): 37 min on 32 vCPUs (Intel Xeon).", "HSE06 single point with band energies (34 atoms, 16 k-points, bands at 4 k-points, spin-polarised): 2.5 min on 16 vCPUs (Intel Xeon).", "HSE06 single point, 3 runs (spin-polarised, cell with vacuum): from 5.4 min (68 atoms, 9 k-points) to 33 min (102 atoms, 6 k-points) on 16 vCPUs, summing to 46 min.", "Together these used 223 vCPU-hours and 9 s of an H100.", "These runs were for 4 cuts of its faces together."]}}